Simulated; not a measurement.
{"formula": "Rb2MgU2Te6", "space_group": "C2/m", "property": "magnetic ground state among collinear orders", "method": {"name": "r²SCAN+rVV10", "program": "dft", "known_error": "On compounds of Ce, Yb and the actinides in our tests, it told rightly whether a magnet has a net moment or is an antiferromagnet in 29 of 41, and gave moments to 30 of 43 that have no magnetic order. Its competing phases and elements may have used any of our builds. Put on one zero, their energies agreed within 0.13 meV per atom in nine of ten, but about one magnetic run in fifty ended in another state."}, "notes": ["The moments are spins alone, and a site's is that within a sphere whose radius is about 0.4 of its atom's shortest bond.", "A label such as Te1 counts that element's sites, in the structure's order.", "The values with spin–orbit coupling rest on a further run, with no atom moved and the spins started along c. All the others leave it out. A small change in an actinide's spin doesn't show that the coupling matters little.", "A partly filled 5f shell has several states in r²SCAN, and a calculation can end in one that is up to 0.1 eV per atom above the lowest, with another gap and another ranking of the magnetic orders.", "The moments on uranium are the spins alone, without the orbital moment, which opposes the spin and is usually as large or larger. The real moments on uranium, and their order, may be quite different, or they may vanish.", "The ground state's band edges weren't searched for again with spin–orbit coupling, so its gap with that may be too wide. The ground state's two gaps alone don't show whether spin–orbit coupling has inverted the bands."], "caution": "Some of these results are doubtful; see the notes after them.", "values": {"magnetic_order": "antiferromagnetic", "kind_of_order_is_decided_in_this_method": false, "net_moment_μB_per_formula_unit": 0.0, "site_moments_μB": {"U": [2.22, -2.22], "Te1": [0.1, -0.1], "Te2": [0.1, -0.1]}, "with_spin_orbit": {"sizes_of_spin_moments_μB": {"U": 2.06}}, "without_it_on_the_same_k_points": {"sizes_of_spin_moments_μB": {"U": 2.22}}, "list_of_orders": [{"order": "the ground state's order (spins opposed in none of the U–U pairs at 4.37 Å, none at 4.40 Å and all at 8.99 Å)", "energy_meV_per_magnetic_atom": -37}, {"order": "parallel spins", "energy_meV_per_magnetic_atom": 0}, {"order": "spins opposed in none of the U–U pairs at 4.37 Å, all at 4.40 Å and all at 8.99 Å", "energy_meV_per_magnetic_atom": 4.2}, {"order": "spins opposed in none of the U–U pairs at 4.37 Å, all at 4.40 Å and none at 8.99 Å", "energy_meV_per_magnetic_atom": 4.2}, {"order": "spins opposed in all of the U–U pairs at 4.37 Å, none at 4.40 Å and none at 8.99 Å", "energy_meV_per_magnetic_atom": 38}]}, "structure": {"cell": {"a": 7.584, "b": 13.122, "c": 8.996, "beta": 106.39}, "sites": [["Rb", "4g", 0, 0.1678, 0], ["Mg", "2c", 0, 0, 0.5], ["U", "4h", 0, 0.3325, 0.5], ["Te", "4i", 0.2686, 0, 0.2998], ["Te", "8j", 0.2331, 0.1633, 0.6981]], "relaxed_in": "r²SCAN+rVV10", "starting_structure": "a calculated one from the Alexandria database"}, "ground_state": {"method": "r²SCAN+rVV10", "program": "dft", "energy_above_hull_meV_per_atom": 42}, "notes_on_the_results": {"notes": ["By their coarse meshes of k-points, the list's energies can be several meV off.", "The magnetic order is undecided, since the lowest states are too close to rank with confidence. One of them has a net moment of 4.0 μB per formula unit, and the values are for another. Spins are parallel out to 8.77 Å, and opposed in all of the U–U pairs at 8.99 Å and in all at 10.00 Å. The spins form alternating (001) layers, 8.6 Å apart.", "This is the lowest state found from 11 collinear starts. The list's distances and energies, per U, are from rougher runs with fewer k-points, on the structure relaxed from parallel spins. With the full k-points, and relaxed only where that promised a gain, this state lies 0.3 meV per U below parallel spins. Relaxing this order promised next to no gain, so its structure is the one to which the parallel start relaxed. The list leaves out further states, from +9.5 up.", "The list's differences are far larger than the final runs', so its states probably have other fillings of the orbitals, and those differences aren't couplings of the spins.", "In r²SCAN+rVV10, a gap as narrow as this crystal's is often half the real one, or less."]}}